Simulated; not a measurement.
{"film": "amorphous In–W oxide (In:W = 14:1)", "atoms_in_a_cell": {"In": 56, "W": 4, "O": 96}, "method": "Plane-wave PAW calculations in our DFT code, on periodic amorphous cells of 52 to 72 metal atoms, which a learned potential quenched and r²SCAN relaxed. The other methods are single points there, and the nuclei are at rest. DD-PBE0 has 1/ε∞ of exact exchange, and HISS is a double range-separated hybrid. DD-RSH-CAM has Thomas and Fermi's range here, counting any filled outer d shells, which isn't fitted to ε(q) as the published method's is. In the gaps that share is 0.24 and that range 1.27 Å⁻¹, while for ε∞ DD-PBE0's share is 1.11 over r²SCAN's ε∞ of the cell. The structures are from the one k-point (¼, ¼, ¼), and the levels and masses from a 2×2×2 mesh that includes Γ. Permittivities are by perturbation theory, with the field on a shifted 2×2×2 mesh in r²SCAN, and at that one k-point in DD-PBE0, which lowered a hybrid's ε∞ by 1% in a cell of InGaZnO₄. The middle of the smooth cutoff is at 540 eV, or 510 in the hybrids and 570 in TASK, and the ageing's trials were at 330.", "film's_making": "The film is modelled by 6 cubic and periodic cells of 156 atoms, with no surface and no hydrogen of their own. They're fully oxidised (In at +3, W at +6), so no cation dopes them, and they have no carriers. A learned potential cooled each from a melt, at 30 K/ps from 1,900 to 700 K, at no pressure. Its cations began mixed at random, and cells so small can't show whether they would separate. 1 more of this film's cells was dropped for beginning to crystallise. r²SCAN relaxed the cells to zero pressure, though a cube keeps a shear stress, mostly of 1 to 2 GPa, and aged them: it put a vacancy (neutral, and +2) or a proton at each O, or a hydride beside each metal atom, relaxed, undid that and relaxed again, and kept forms that were over 0.04 eV lower with no O–O or metal–metal bond. A wider search can still find lower ones. A sputtered or ALD film isn't made so, and its structure may differ.", "definitions": "The gap is from the highest filled level to the lowest empty one. The former is a localised tail state, so it isn't a Tauc gap. An edge's zero is the electrostatic potential within 0.5 Å of the O nuclei, less the free atom's, as a mean. It depends on the PAW datasets, so only changes between films in one method mean anything. Those aren't band offsets, since the zero moves with O's neighbours, as a core level does. The mass is the mean of three at the conduction band's minimum, with no carriers. The ions' part is harmonic and at fixed strain, and one soft mode can raise it greatly, so a film's is its cells' median. A metal atom is bonded to each O within 2.65 Å for In and 2.55 Å for W. The number of atoms that a state is spread over is the inverse of the sum of their shares' squares. Bragg strength is the mean of the three largest |⟨exp(ik·r)⟩|², and crystal-like atoms are counted by Steinhardt's q₆, each for the more ordered of the cations and the anions. A cell that passed 0.35 or 25% was dropped.", "known_errors": "The following tests are of the same methods in amorphous In–Ga–Zn oxides, and not in this film. In one cell of InGaZnO₄, Γ alone gave gaps within 0.05 eV (1.1%) of this mesh's in r²SCAN, TASK, HSE06, PBE0, DD-RSH-CAM and G₀W₀, and finer meshes raised r²SCAN's ε∞ by 0.4%. G₀W₀'s gap there, at Γ, was 21% wider from HSE06 than from r²SCAN. Before any ageing, eight cells of InGaZnO₄ that were three times as large had mean gaps at Γ 11 ± 4% narrower in r²SCAN and 7 ± 2% in HSE06 than eight of 168 atoms (with standard errors). So the gap isn't converged in size, probably since a larger cell holds a deeper tail state. In r²SCAN those cells were 1.3 ± 0.8% denser, and their mean bonds 0.1 to 0.2% longer. For ten cells drawn at random across the films, r²SCAN in VASP (at 600 eV, with its own PAW datasets) gave gaps at Γ 1.2 to 2.7% narrower than our DFT code's, and pressures of 0.8 to 1.1 GPa, which our DFT code's stiffnesses turn into 0.8 to 1.2% more volume. With harder datasets, at 750 eV and Γ alone, one of them had −0.6 GPa.", "lab_check": "Measured amorphous oxides with Sn, Si or Mg were compared with the nearest of our films, or with a mean of two. Films with W, Al, Hf or any other added cation weren't checked, nor were any masses, edges or permittivities. Four densities, of In–Si and In–Sn oxides, were 7.2% off in r²SCAN (root mean square), and their changes by 60% of the measured ones, which misses our bars of 5 and 50%. In–Si's three were 5 to 9% too high and In–Sn's 4% too low, but they were measured in different ways. With no bar set, ours were 16 and 21% denser than an ALD Sn–Zn oxide and SnO₂ from solution. The peaks of nine In–O, Sn–O and Zn–O bond lengths were 0.8% off (root mean square), within our bar of 2%. Against six measured gaps of oxides with Sn or Mg, HSE06's were 17 to 45% too narrow (31% on average), which misses our bar of 15%, r²SCAN's 63% and TASK's 36%, while DD-RSH-CAM's were on average 18% too wide. HISS's and DD-PBE0's were 12 and 15% off, either way (root mean squares). No method gave the changes from film to film better than guessing none, though the papers' ways of reading a gap differ by about as much as their films do. A measured gap is an extrapolated onset, which leaves out the tail states that set these.", "cell": 5, "structure_in_r²SCAN": {"cube's_side_Å": 12.6069, "positions_Å": ["In 12.007 8.998 8.372", "In 2.782 8.519 1.479", "In 1.427 2.246 11.749", "In 4.832 5.587 1.375", "In 2.699 4.979 3.858", "In 4.350 7.678 4.503", "In 11.598 1.173 4.520", "In 12.528 3.199 2.209", "In 11.319 2.998 8.873", "In 10.699 3.447 11.945", "In 1.510 12.305 2.774", "In 10.277 6.544 9.802", "In 8.910 8.739 7.751", "In 9.293 2.248 2.339", "In 5.539 1.922 7.419", "In 9.402 8.129 3.626", "In 12.332 0.218 10.080", "In 5.797 3.815 4.108", "In 2.654 2.033 8.506", "In 3.471 11.242 9.206", "In 3.870 11.715 5.880", "In 5.469 8.746 7.975", "In 10.890 12.565 0.788", "In 3.672 2.227 1.467", "In 0.479 0.007 7.115", "In 1.516 5.303 0.495", "In 6.676 8.623 1.699", "In 11.156 10.202 5.192", "In 10.114 10.857 10.245", "In 8.475 0.927 10.925", "In 4.561 10.833 3.019", "In 12.386 9.671 2.089", "In 0.174 6.833 3.579", "In 9.589 3.578 5.367", "In 6.696 11.683 8.684", "In 6.441 6.634 11.373", "In 4.785 5.432 7.942", "In 9.626 12.554 7.102", "In 1.614 9.653 5.039", "In 8.003 5.280 2.378", "In 0.515 3.925 6.436", "In 4.966 0.898 11.081", "In 6.623 3.089 0.180", "In 2.587 1.894 4.870", "In 5.645 10.335 11.726", "In 3.899 4.334 10.745", "In 10.640 6.117 1.053", "In 12.461 8.258 11.784", "In 7.306 0.677 5.018", "In 2.107 11.411 0.000", "In 9.003 11.423 3.073", "In 7.074 12.579 0.997", "In 2.066 7.080 7.004", "In 0.843 5.412 9.618", "In 11.122 6.301 6.259", "In 7.131 9.972 5.314", "W 9.045 8.649 11.883", "W 7.595 3.935 9.750", "W 7.388 6.582 5.866", "W 3.368 7.701 10.712", "O 12.096 10.797 9.500", "O 11.393 12.201 5.892", "O 5.887 10.819 1.295", "O 9.800 6.259 2.936", "O 0.955 5.032 2.700", "O 8.277 1.748 0.419", "O 9.305 1.532 5.707", "O 2.712 9.022 9.688", "O 0.277 10.869 3.964", "O 7.154 3.127 8.210", "O 4.112 7.211 7.123", "O 6.284 4.010 2.053", "O 8.961 5.594 5.960", "O 5.961 2.261 5.369", "O 12.122 2.297 10.768", "O 3.654 9.741 4.732", "O 8.172 3.609 3.793", "O 6.099 5.286 6.133", "O 8.777 12.184 9.080", "O 1.002 0.216 11.618", "O 4.693 5.642 3.654", "O 5.403 1.304 0.587", "O 5.051 7.636 9.820", "O 0.034 11.614 1.329", "O 8.627 8.254 5.638", "O 10.903 3.028 3.702", "O 6.700 2.304 10.699", "O 1.776 4.351 11.194", "O 6.738 12.276 11.395", "O 9.851 8.860 9.669", "O 1.825 11.334 6.307", "O 10.506 10.082 7.186", "O 5.781 11.526 4.685", "O 2.390 6.866 4.909", "O 3.800 11.594 11.299", "O 3.570 1.167 6.670", "O 10.496 9.891 3.177", "O 6.742 8.626 12.211", "O 0.942 3.294 8.484", "O 0.797 1.603 3.373", "O 9.288 2.833 10.280", "O 7.243 7.239 7.651", "O 11.359 0.903 8.298", "O 5.582 10.237 9.666", "O 10.456 0.388 2.938", "O 7.387 4.650 11.566", "O 12.076 4.690 0.477", "O 4.935 0.411 9.006", "O 2.819 10.630 1.905", "O 10.521 7.310 7.851", "O 6.015 8.176 5.625", "O 9.380 4.314 0.973", "O 7.685 0.663 2.969", "O 2.986 6.035 9.413", "O 11.135 2.086 0.941", "O 10.590 7.109 11.829", "O 4.729 8.550 2.559", "O 3.234 0.010 4.006", "O 1.177 9.439 0.250", "O 4.475 3.785 0.157", "O 11.348 7.970 4.814", "O 8.371 10.213 11.314", "O 10.765 9.601 12.059", "O 10.984 3.892 6.968", "O 12.470 7.505 9.813", "O 0.545 5.838 7.549", "O 3.762 3.043 3.378", "O 8.988 11.628 1.017", "O 2.420 3.890 5.596", "O 3.895 8.776 12.126", "O 2.570 0.560 1.130", "O 7.310 6.603 4.024", "O 5.904 4.994 9.663", "O 7.230 9.986 7.474", "O 1.333 8.550 3.148", "O 4.203 3.452 8.258", "O 1.746 0.125 8.857", "O 0.801 8.710 6.795", "O 8.721 11.428 5.227", "O 1.742 3.165 0.988", "O 3.309 2.201 10.629", "O 8.732 5.151 9.160", "O 6.995 0.370 7.081", "O 12.278 5.298 4.964", "O 6.681 6.524 1.177", "O 4.316 10.486 7.474", "O 4.424 6.186 11.800", "O 12.112 7.553 1.547", "O 1.819 7.039 11.631", "O 7.742 9.526 3.278", "O 0.601 1.778 5.975", "O 2.919 6.399 1.617", "O 8.893 8.269 1.040", "O 11.408 4.785 10.083", "O 8.351 7.257 10.832", "O 10.429 0.055 11.302"], "greatest_shear_stress_from_being_held_cubic_GPa": 1.4}, "network_in_r²SCAN": {"percent_of_atoms_by_their_number_of_bonds": {"In": {"4": 2, "5": 23, "6": 66, "7": 9}, "W": {"6": 75, "7": 25}, "O": {"2": 4, "3": 27, "4": 68, "5": 1}}, "bonds'_quartiles_Å": {"In–O": [2.129, 2.18, 2.258], "W–O": [1.848, 1.919, 2.094]}, "percent_of_linked_polyhedra_that_share": {"a corner": 67, "an edge": 31, "a face": 3}, "radius_of_a_cell's_widest_void_to_the_nuclei_Å": 2.4, "Bragg_strength": 0.25, "percent_of_crystal-like_atoms": 10, "mean_Bader_charges_e": {"In": 1.94, "W": 3.07, "O": -1.26}}, "edge_states_in_HSE06": {"highest_filled": {"atoms_that_it_is_spread_over": 5, "percent_on": {"In": 5, "W": 0, "O": 95}}, "lowest_empty": {"atoms_that_it_is_spread_over": 137, "percent_on": {"In": 47, "W": 1, "O": 53}}}, "warnings_on_these_values": ["permittivities: soft_polar_mode", "DD-PBE0's ε∞: coarse_field_mesh"], "values": {"gap, in eV": {"r²SCAN": 1.15, "TASK": 2.01, "HSE06": 2.1, "HISS": 3.05, "DD-PBE0": 2.7, "DD-RSH-CAM": 3.41}, "valence edge against a reference at the O atoms, in eV": {"r²SCAN": -10.27, "TASK": -10.79, "HSE06": -10.99, "HISS": -12.03, "DD-PBE0": -11.33, "DD-RSH-CAM": -12.06}, "conduction edge against a reference at the O atoms, in eV": {"r²SCAN": -9.12, "TASK": -8.78, "HSE06": -8.89, "HISS": -8.98, "DD-PBE0": -8.63, "DD-RSH-CAM": -8.64}, "electron's effective mass, in m₀": {"r²SCAN": 0.214, "TASK": 0.261, "HSE06": 0.233}, "optical permittivity ε∞": {"r²SCAN": 4.71, "DD-PBE0": 4.28}, "ions' part of the static permittivity": {"r²SCAN": 15.2}, "density, in g/cm³": {"r²SCAN": 7.21}, "mean In–O bond, in Å": {"r²SCAN": 2.204}, "mean W–O bond, in Å": {"r²SCAN": 1.979}, "mean number of bonds of In": {"r²SCAN": 5.82}, "mean number of bonds of W": {"r²SCAN": 6.25}, "mean number of bonds of O": {"r²SCAN": 3.66}}, "ageing_in_r²SCAN": {"trials": 348, "distinct_lower_forms_found,_summed_over_their_rounds": 0, "lower_forms_taken": 0, "each_cell's_fall_in_energy_eV": [0.0], "like_trials_afterwards_at_random_sites": 24, "falls_of_over_0.04_eV_in_those": []}, "note_on_the_runs": "A run of the ageing, or of its test, holds up to about 50 relaxations, of which only the longest gives the steps and atoms below. A figure in a warning there is one run's.", "run_times": ["anneals by molecular dynamics, and relaxations with a learned potential, and not DFT, 3 runs (156 atoms): 48 to 339 s each on one shared H100.", "r²SCAN relaxation of the atoms and the volume, in our DFT code (156 atoms): 41 s on 16 vCPUs (AMD EPYC).", "rough r²SCAN relaxations that age the cell, in our DFT code, 116 runs (155 to 157 atoms): 195 to 1,251 s each on 8 vCPUs (AMD EPYC, Intel Xeon).", "permittivities by perturbation theory, in r²SCAN and then DD-PBE0, in our DFT code (156 atoms): 73 s on one H100.", "single points in r²SCAN, TASK, HSE06, HISS, DD-PBE0, DD-RSH-CAM, with the search for lower states, in our DFT code (156 atoms): 183 s on one H100.", "effective masses by perturbation theory, in r²SCAN, TASK and HSE06, in our DFT code (156 atoms): 22 s on one H100.", "r²SCAN relaxations that test the cell's ageing, in our DFT code (157 atoms): 2,296 s on 16 vCPUs (Intel Xeon)."]}